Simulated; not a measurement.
{"material": "amorphous SiO₂/largely crystalline HfO₂ with an oxide layer of 75% Lu and 25% V", "family": "dipole layers between amorphous silica and largely crystalline hafnia", "design": {"dopant": "Lu", "codopant": "V", "share": 25}, "added_cations_1e14_per_cm2": {"Lu": 5.44, "V": 1.81}, "method": "Learned potentials made this structure. NEP89 quenched the two films, and PET-MAD relaxed them, and then, with every mass set to 25 u, melted the middle of the stack at 5000 K, held it at 3200 K for 4.5 ps, cooled it to 1400 K in 9 ps and then to 100 K, and relaxed it. r²SCAN at 500 eV (PAW, Γ point, dipole correction) then relaxed it for up to 12 steps, towards 0.12 eV/Å. Atoms tagged 0 stayed where the potentials put them, and those tagged 2 moved as one body. The undoped stacks' and crystalline oxides' values were calculated beforehand in the DFT code, with the same PAW files. A threshold shift is the vacuum step of a blank, which is the same stack with a layer of HfO₂, less this stack's.", "check_against_measurements": "This method missed its check: for six elements, differences between mean shifts were 0.32 V off, where 0.25 was allowed and predicting no change gives 0.44. That supports a large change's direction, and not its size. The other quantities are unchecked. No measured shift was compared for Lu. No measured shift was compared for V.", "limits": "There is no silicon channel, gate metal or fixed charge, and the layer was put at the interface by hand. The potentials have no explicit long-range electrostatics. PET-MAD's energies favour large dipoles more than r²SCAN's do, so it probably exaggerates differences between layers. The slab's free faces can set its gap. The melt's height is fixed by an assumed volume for each oxide, which the added thickness mostly repeats.", "note": "This is one small glass. Its step scatters from glass to glass by 0.6 to 1.2 V, depending on the layer, so only the mean of many is a prediction. A state's shares are as the DFT code divides it among the atoms, and another division would give other shares.", "zero_of_the_shifts": "The blank only adds HfO₂ to HfO₂, which should shift nothing, yet its vacuum step lies 0.26 ± 0.05 V from that of the stack with no layer, for an unknown cause. So the zero of these shifts is unsure by about that much, and those from the blank were mostly more negative than the measured ones. This layer's mean shift is negative from the blank and positive from the stack with no layer, so the calculation doesn't show which way it moves a threshold.", "threshold_shift_of_all_cells_V": {"mean": -0.107, "standard_error": 0.081, "cells": 127, "mean_from_the_stack_with_no_layer": 0.166}, "r2SCAN": {"vacuum_step_hafnia_less_silica_eV": -0.455, "slab_gap_eV": 2.874, "highest_filled_state_shares": {"Si": 0.0, "O": 0.93, "Hf": 0.06, "Lu": 0.0, "V": 0.0}, "lowest_empty_state_shares": {"Si": 0.0, "O": 0.29, "Hf": 0.03, "Lu": 0.02, "V": 0.66}, "threshold_shift_V": -1.637, "largest_force_left_eV_per_angstrom": 0.826, "dopants": {"Lu": {"effective_coordination_number": 4.61, "oxygen_bond_angstrom": 2.164, "share_of_its_oxygens_on_Si": 0.52, "share_of_its_oxygens_on_Hf": 0.39}, "V": {"effective_coordination_number": 3.92, "oxygen_bond_angstrom": 1.707, "share_of_its_oxygens_on_Si": 0.0, "share_of_its_oxygens_on_Hf": 0.75}}, "Si_O_Si_bridges": 41, "oxygens_on_one_Si": 13, "O_O_bonds": 0}, "structure_from_the_learned_potentials": {"cell_angstrom": [10.5, 10.5, 29.0], "elements": "Si O Si Si Si O O O O Si O O Si O O O O O Si O O Si O O Si Si O Si O Si O O O O Si O O Si O Si O O O Si Si O Si Si Si O Si O O O Si O O O O O O O O Si O O O O O Si O O O Hf Hf Hf Hf Hf Hf O Hf O Hf O O O O O Hf Hf O O O O Hf O O O Hf O O O O O Hf O O O O Hf Hf Hf Hf O O O O O O O O Hf O Hf O O O Hf O O O O Hf O O O O Hf O Hf O O Hf O Lu O Lu O O O Lu V V O O O O O O O O Lu O O Lu Lu", "tags": "1111011000111011111000110010011000100100011110010011110001100100001101111212212111112121222112222111121212112122121122111121122111221122222212221111111111111111111111", "positions_angstrom": [[1.957, 9.963, 14.066], [8.337, 7.898, 13.158], [5.577, 8.832, 10.799], [2.196, 7.108, 9.311], [8.864, 7.868, 6.217], [10.423, 2.256, 11.882], [1.307, 5.866, 9.781], [5.533, 2.681, 6.554], [7.373, 4.471, 5.914], [2.384, 2.802, 8.77], [4.843, 10.432, 15.139], [9.295, 3.922, 10.156], [5.837, 4.901, 11.515], [10.433, 10.126, 8.445], [4.485, 9.778, 10.047], [9.101, 1.438, 9.645], [9.135, 7.703, 10.488], [3.348, 1.747, 9.566], [7.973, 7.472, 9.313], [9.747, 3.645, 5.265], [7.304, 3.575, 8.358], [9.928, 2.061, 5.645], [4.712, 7.797, 11.708], [9.472, 9.939, 11.76], [4.35, 5.27, 8.674], [6.373, 3.944, 7.065], [2.358, 8.086, 10.582], [0.784, 9.171, 7.433], [3.167, 4.187, 8.555], [1.164, 6.368, 13.47], [2.669, 6.737, 12.93], [6.188, 0.344, 5.535], [8.029, 0.079, 7.381], [1.421, 7.861, 8.118], [10.149, 2.469, 10.367], [2.064, 2.247, 7.306], [4.922, 0.519, 7.888], [6.259, 0.9, 11.817], [10.311, 8.581, 6.296], [8.949, 4.845, 6.047], [3.718, 6.763, 8.754], [0.251, 7.48, 12.488], [6.5, 9.797, 11.705], [8.505, 4.49, 8.853], [4.638, 0.782, 9.455], [1.906, 10.106, 6.75], [2.13, 1.106, 6.173], [9.388, 8.42, 12.092], [5.07, 1.144, 6.388], [5.334, 5.141, 7.405], [4.215, 1.112, 14.175], [2.78, 9.372, 12.773], [5.869, 1.44, 10.312], [7.912, 5.857, 9.421], [7.746, 10.481, 5.775], [3.649, 1.097, 5.59], [9.071, 6.394, 5.542], [5.193, 5.039, 10.067], [7.046, 5.74, 12.033], [9.815, 1.931, 7.274], [0.899, 1.515, 5.174], [3.122, 7.548, 17.537], [9.45, 4.824, 7.604], [9.256, 0.728, 8.213], [8.181, 7.773, 7.702], [7.981, 8.925, 5.335], [5.363, 3.756, 12.444], [7.282, 1.344, 15.505], [8.751, 1.072, 5.058], [3.101, 8.005, 12.01], [6.555, 8.082, 9.744], [0.992, 2.85, 9.554], [7.024, 0.696, 18.125], [6.984, 9.274, 23.513], [3.365, 7.465, 19.552], [8.734, 6.69, 22.414], [5.232, 1.438, 22.412], [3.846, 4.095, 20.025], [5.232, 6.688, 22.415], [8.438, 4.432, 19.38], [7.414, 2.741, 19.126], [2.479, 9.073, 15.319], [4.007, 9.003, 16.488], [1.269, 3.834, 16.77], [1.731, 0.069, 23.883], [9.919, 1.758, 15.309], [10.487, 5.282, 21.935], [1.625, 6.701, 20.365], [10.483, 9.277, 23.514], [1.732, 6.688, 22.419], [10.479, 0.031, 21.93], [1.661, 1.094, 20.284], [3.211, 5.404, 18.786], [3.481, 0.026, 21.928], [10.483, 4.025, 23.516], [6.984, 2.552, 22.124], [1.73, 2.875, 23.939], [3.819, 4.994, 16.292], [6.978, 5.902, 19.705], [8.776, 2.727, 17.5], [8.758, 6.644, 20.366], [8.734, 8.126, 23.941], [3.424, 2.427, 19.024], [5.232, 0.067, 23.884], [7.006, 10.002, 19.853], [10.484, 7.807, 22.124], [1.063, 3.887, 19.813], [0.397, 10.014, 14.018], [8.731, 0.068, 23.888], [3.644, 0.307, 19.713], [8.734, 1.439, 22.413], [3.483, 9.275, 23.512], [8.948, 0.834, 16.758], [1.732, 8.129, 23.942], [5.428, 1.132, 20.303], [4.843, 9.124, 19.678], [6.985, 0.025, 21.928], [3.482, 7.801, 22.126], [8.902, 9.434, 19.877], [7.122, 7.955, 18.704], [0.325, 6.122, 17.944], [5.644, 1.257, 16.616], [10.482, 2.559, 22.121], [0.282, 10.066, 19.839], [5.099, 6.536, 20.34], [6.984, 7.801, 22.125], [8.73, 5.317, 23.885], [1.948, 5.744, 16.888], [8.383, 1.461, 20.274], [2.137, 9.201, 19.569], [5.233, 2.875, 23.938], [3.479, 5.274, 21.932], [10.442, 5.499, 19.769], [5.835, 3.992, 19.838], [6.98, 5.275, 21.93], [3.482, 2.552, 22.124], [5.231, 5.316, 23.888], [3.481, 4.023, 23.515], [8.734, 2.876, 23.941], [1.73, 1.44, 22.41], [4.074, 0.176, 17.616], [5.233, 8.126, 23.939], [6.983, 4.023, 23.513], [1.732, 5.318, 23.895], [9.804, 3.768, 15.89], [5.865, 8.22, 16.219], [6.709, 3.04, 14.028], [6.118, 4.984, 15.089], [4.779, 2.386, 15.034], [8.485, 4.246, 14.315], [9.578, 0.937, 13.198], [5.424, 4.719, 16.619], [7.422, 7.993, 16.974], [8.188, 6.702, 16.218], [5.916, 3.126, 17.332], [2.619, 0.983, 14.152], [4.925, 1.103, 12.737], [0.058, 0.597, 18.123], [7.489, 1.632, 12.548], [1.14, 6.296, 15.084], [8.404, 9.34, 16.636], [7.666, 6.203, 14.13], [0.554, 5.032, 12.835], [6.12, 5.749, 17.754], [10.264, 5.724, 11.064], [1.347, 2.447, 18.442]]}, "structure_after_r2SCAN": {"cell_angstrom": [10.5, 10.5, 29.0], "elements": "Si O Si Si Si O O O O Si O O Si O O O O O Si O O Si O O Si Si O Si O Si O O O O Si O O Si O Si O O O Si Si O Si Si Si O Si O O O Si O O O O O O O O Si O O O O O Si O O O Hf Hf Hf Hf Hf Hf O Hf O Hf O O O O O Hf Hf O O O O Hf O O O Hf O O O O O Hf O O O O Hf Hf Hf Hf O O O O O O O O Hf O Hf O O O Hf O O O O Hf O O O O Hf O Hf O O Hf O Lu O Lu O O O Lu V V O O O O O O O O Lu O O Lu Lu", "tags": "1111011000111011111000110010011000100100011110010011110001100100001101111212212111112121222112222111121212112122121122111121122111221122222212221111111111111111111111", "positions_angstrom": [[2.061, 10.296, 13.922], [8.443, 8.333, 12.985], [5.705, 9.026, 10.848], [2.214, 7.137, 9.339], [8.864, 7.868, 6.217], [10.33, 2.494, 11.882], [1.362, 5.915, 9.951], [5.533, 2.681, 6.554], [7.373, 4.471, 5.914], [2.384, 2.802, 8.77], [4.896, 10.962, 15.09], [9.276, 4.01, 10.128], [5.899, 5.137, 11.466], [10.433, 10.126, 8.445], [4.57, 9.894, 10.076], [9.094, 1.471, 9.64], [9.212, 7.625, 10.434], [3.347, 1.77, 9.571], [7.996, 7.49, 9.314], [9.747, 3.645, 5.265], [7.304, 3.575, 8.358], [9.928, 2.061, 5.645], [4.801, 8.027, 11.755], [9.852, 9.977, 11.509], [4.35, 5.27, 8.674], [6.373, 3.944, 7.065], [2.434, 8.194, 10.535], [0.784, 9.171, 7.433], [3.167, 4.187, 8.555], [1.314, 6.638, 13.556], [2.768, 7.045, 12.96], [6.188, 0.344, 5.535], [8.029, 0.079, 7.381], [1.421, 7.861, 8.118], [10.104, 2.547, 10.329], [2.064, 2.247, 7.306], [4.922, 0.519, 7.888], [6.28, 1.173, 11.772], [10.311, 8.581, 6.296], [8.949, 4.845, 6.047], [3.718, 6.763, 8.754], [0.254, 7.391, 12.462], [6.586, 10.064, 11.711], [8.459, 4.561, 8.839], [4.679, 0.871, 9.443], [1.906, 10.106, 6.75], [2.13, 1.106, 6.173], [9.559, 8.49, 11.884], [5.07, 1.144, 6.388], [5.334, 5.141, 7.405], [4.252, 1.559, 14.051], [2.803, 9.68, 12.592], [5.914, 1.604, 10.221], [7.777, 5.899, 9.352], [7.746, 10.481, 5.775], [3.649, 1.097, 5.59], [9.071, 6.394, 5.542], [5.183, 5.124, 10.059], [6.932, 6.182, 11.991], [9.815, 1.931, 7.274], [0.899, 1.515, 5.174], [3.113, 8.179, 17.513], [9.45, 4.824, 7.604], [9.256, 0.728, 8.213], [8.181, 7.773, 7.702], [7.981, 8.925, 5.335], [5.587, 3.911, 12.34], [7.239, 1.92, 15.462], [8.751, 1.072, 5.058], [3.185, 8.266, 11.958], [6.693, 8.264, 9.81], [0.987, 2.871, 9.566], [6.982, 1.379, 18.022], [6.89, 10.009, 23.409], [3.299, 8.147, 19.514], [8.64, 7.425, 22.31], [5.138, 2.173, 22.308], [3.84, 4.697, 19.925], [5.138, 7.423, 22.312], [8.428, 5.169, 19.179], [7.476, 3.47, 18.868], [2.658, 9.426, 15.144], [4.079, 9.528, 16.42], [1.288, 4.427, 16.632], [1.637, 0.804, 23.779], [9.869, 2.095, 14.995], [10.393, 6.016, 21.831], [1.552, 7.405, 20.274], [10.39, 10.012, 23.41], [1.638, 7.423, 22.315], [10.386, 0.766, 21.826], [1.538, 1.784, 20.175], [3.168, 6.023, 18.736], [3.387, 0.761, 21.824], [10.389, 4.76, 23.412], [6.89, 3.286, 22.02], [1.637, 3.61, 23.836], [3.833, 5.668, 16.169], [6.907, 6.584, 19.586], [8.954, 3.348, 17.242], [8.662, 7.35, 20.267], [8.64, 8.861, 23.837], [3.297, 3.092, 18.899], [5.138, 0.802, 23.781], [6.872, 10.724, 19.771], [10.39, 8.542, 22.02], [0.915, 4.581, 19.692], [0.499, 10.259, 13.934], [8.637, 0.802, 23.785], [3.539, 0.998, 19.601], [8.64, 2.174, 22.31], [3.389, 10.009, 23.408], [8.933, 1.449, 16.616], [1.639, 8.863, 23.839], [5.299, 1.839, 20.211], [4.808, 9.83, 19.618], [6.891, 0.759, 21.824], [3.388, 8.536, 22.023], [8.777, 10.178, 19.819], [7.063, 8.572, 18.538], [0.342, 6.868, 17.891], [5.563, 1.867, 16.539], [10.388, 3.294, 22.017], [0.194, 10.718, 19.766], [5.053, 7.236, 20.232], [6.89, 8.536, 22.021], [8.636, 6.052, 23.782], [1.939, 6.338, 16.926], [8.322, 2.278, 20.141], [2.084, 9.891, 19.503], [5.139, 3.61, 23.834], [3.385, 6.009, 21.828], [10.342, 6.211, 19.664], [5.825, 4.653, 19.678], [6.886, 6.01, 21.826], [3.388, 3.287, 22.021], [5.137, 6.051, 23.784], [3.388, 4.758, 23.412], [8.64, 3.61, 23.838], [1.636, 2.175, 22.306], [4.06, 0.754, 17.52], [5.139, 8.861, 23.835], [6.889, 4.758, 23.41], [1.639, 6.053, 23.791], [10.21, 4.138, 15.263], [5.862, 8.68, 16.012], [6.92, 3.479, 13.964], [6.201, 5.421, 14.945], [4.787, 2.894, 14.824], [8.665, 4.82, 14.007], [9.539, 0.915, 13.041], [5.423, 5.327, 16.464], [7.408, 8.574, 16.824], [8.229, 7.308, 16.092], [5.836, 3.746, 17.209], [2.656, 1.342, 14.01], [4.903, 1.358, 12.603], [-0.007, 1.175, 18.014], [7.523, 1.876, 12.508], [1.158, 6.857, 15.101], [8.32, 9.967, 16.473], [7.706, 6.709, 14.06], [0.912, 5.105, 13.193], [6.13, 6.348, 17.595], [10.434, 5.504, 11.318], [1.149, 3.119, 18.347]]}, "run_times": ["melt and quench of 2 cells with the learned potential PET-MAD, 64 runs (166 atoms): 2,154 to 5,784 s each on 4 vCPUs (AMD EPYC, Intel Xeon).", "r²SCAN relaxation, 128 runs (166 atoms): 105 to 1,331 s each on 16 vCPUs (AMD EPYC, Intel Xeon).", "HSE06 single point, 4 runs (166 atoms): 448 to 877 s each on 16 vCPUs (AMD EPYC, Intel Xeon)."]}